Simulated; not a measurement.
{"material": "amorphous Ge₅Te₈₅Se₁₀", "nominal_atomic_percent": {"Ge": 5.0, "Se": 10.0, "Te": 85.0}, "how_its_cells_were_made": "A learned potential (a NEP) cooled 6 melts of about 100 atoms (starting temperature 1200 K) at 0.7 K/ps, under 0.3 GPa, and another, PET-MAD, annealed them. VASP, in r²SCAN+rVV10 without spin, then relaxed each glass's atoms and volume at 0 K. The melts were cooled under a load, which was chosen to bring six trial glasses near their measured densities. So fast a quench leaves more disorder than a real glass has, and the composition may really crystallise or unmix.", "cell": "Number 3 of 6. One cell's values scatter about the glass's.", "atoms_in_the_cell": {"Ge": 5, "Se": 10, "Te": 85}, "structure": {"method": "A learned potential's quench, last relaxed in r²SCAN+rVV10 by our DFT code.", "cubic_cell_side_angstrom": 15.346, "positions_angstrom": {"Ge": [[12.4, 10.94, 14.05], [14.33, 3.89, 13.86], [12.35, 1.65, 13.32], [7.44, 0.3, 8.19], [0.53, 5.96, 0.13]], "Se": [[13.62, 5.19, 0.38], [14.37, 1.63, 14.67], [12.93, 3.57, 11.98], [10.47, 10.91, 12.67], [1.06, 4.91, 13.38], [15.01, 1.71, 6.24], [10.47, 2.49, 14.51], [3.17, 10.5, 11.54], [1.98, 5.26, 1.9], [11.94, 12.58, 0.35]], "Te": [[9.07, 6.71, 1.56], [0.59, 1.06, 11.67], [0.91, 8.47, 3.11], [9.4, 0.2, 15.07], [4.4, 3.75, 14.47], [9.7, 6.46, 6.61], [12.11, 14.74, 12.15], [9.83, 12.56, 2.95], [9.59, 5.8, 10.73], [6.25, 13.06, 13.37], [3.27, 6.48, 10.72], [14.92, 7.33, 5.44], [4.95, 7.16, 1.03], [7.72, 12.85, 0.82], [5.08, 9.68, 2.24], [3.04, 7.65, 8.25], [5.4, 14.42, 2.58], [12.37, 1.36, 2.69], [10.36, 2.37, 8.39], [4.01, 15.27, 6.63], [9.58, 9.5, 2.0], [6.33, 2.84, 10.31], [6.04, 0.47, 12.33], [3.79, 11.76, 13.75], [12.99, 7.54, 12.6], [7.38, 14.54, 5.64], [8.12, 4.19, 6.44], [14.66, 11.55, 12.82], [6.12, 5.14, 4.69], [11.25, 14.17, 6.5], [1.93, 15.03, 0.01], [9.29, 14.93, 12.32], [6.46, 1.93, 14.81], [2.48, 11.28, 7.21], [1.84, 12.11, 9.84], [6.46, 9.26, 5.44], [12.28, 4.21, 7.66], [3.33, 13.05, 1.37], [0.19, 11.51, 1.41], [12.75, 8.63, 15.17], [8.72, 12.12, 5.44], [4.33, 3.85, 7.31], [14.75, 3.15, 8.35], [3.36, 3.04, 9.84], [0.5, 14.85, 3.85], [7.69, 12.04, 9.28], [5.7, 14.13, 9.62], [14.96, 6.12, 10.3], [11.0, 9.51, 6.69], [1.99, 0.62, 9.32], [13.09, 15.34, 8.28], [2.16, 14.23, 12.67], [15.22, 13.62, 7.75], [9.79, 9.7, 9.26], [14.05, 4.98, 4.32], [13.4, 7.35, 8.41], [3.53, 7.78, 14.09], [3.41, 0.63, 4.02], [6.2, 2.71, 3.36], [11.1, 6.34, 4.01], [11.98, 8.91, 3.66], [10.14, 6.08, 13.43], [14.27, 13.73, 0.34], [4.77, 12.62, 6.29], [6.04, 6.07, 11.02], [5.58, 9.85, 9.54], [3.48, 8.77, 4.45], [7.57, 6.75, 14.46], [2.19, 5.48, 6.61], [9.31, 3.03, 10.96], [0.62, 12.13, 4.12], [10.55, 2.68, 4.29], [0.93, 3.22, 4.57], [15.34, 8.9, 11.94], [0.98, 8.51, 15.08], [6.63, 8.73, 11.88], [11.81, 11.33, 10.45], [2.47, 2.91, 0.95], [8.68, 2.9, 2.2], [12.91, 14.28, 3.94], [7.38, 10.2, 0.03], [14.98, 9.62, 8.76], [13.18, 11.42, 7.44], [7.2, 8.24, 7.86], [9.62, 14.21, 9.07]]}}, "density": {"method": "The volume that VASP's r²SCAN+rVV10 gave after the learned potential's quench.", "known_error": "It was about 4% under the measured density in 32 chalcogenide glasses and films.", "g_per_cm3": 5.51}, "thermal_conductivity": {"method": "Calculated by the harmonic theory of Allen and Feldman, in r²SCAN+rVV10 without spin, by our plane-wave PAW DFT code. That relaxed the cell's atoms again at its volume, to 0.003 eV/Å, and found its force constants by perturbation theory, at 300 eV and Γ. They were interpolated to 4×4×4 wavevectors. The long-ranged forces of the Born charges are left out in this cell, where the filled and empty levels at that k-point, which may be a defect's, lie within 0.5 eV, and the levels there are smeared by 0.05 eV. A mode's diffusivity sums its couplings to the others by the heat flux, and we gave that sum's delta function a Gaussian's standard deviation of 0.25 meV, which is four spacings of the lower half of the modes. The modes have Bose–Einstein statistics, and the structure is frozen at every temperature. Anharmonicity, the long free paths of sound waves, any electrons' heat and a film's interfaces are left out.", "known_error": "It usually reads low, and it failed its check on changes. For about 35 chalcogenide glasses and films at room temperature, it gave a median of about 0.75 of the measured value, and 0.6 to 1.15 for eight in ten. Most bulk selenides read about 0.7, as did Ge₂Sb₂Te₅, the best-measured film, while one laboratory's films and two Te-rich glasses mostly read high. It followed the changes among bulk Ge–Ga–Se glasses, but among like tellurides it did worse than assuming none. Other temperatures are unchecked, and many such glasses soften or crystallise below 600 K.", "cautions": ["Some of these results are doubtful; see the notes after them."], "at_300_k_w_per_m_k": 0.14, "along_x_y_and_z_at_300_k_w_per_m_k": [0.15, 0.129, 0.142], "by_temperature_w_per_m_k": {"100 K": 0.133, "150 K": 0.138, "200 K": 0.139, "250 K": 0.14, "300 K": 0.14, "400 K": 0.141, "500 K": 0.141, "600 K": 0.141}, "notes_on_the_results": {"cautions": ["In this cell, some interpolated modes away from Γ are imaginary, and are left out."]}}, "run_times": ["r²SCAN+rVV10 relaxation, perturbation theory and Allen–Feldman sums in our DFT code (100 atoms): 4,580 s on 16 vCPUs (AMD EPYC)."]}